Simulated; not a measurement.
{"formula": "Ti2TaIr3", "space_group": "Pmma", "property": "Bader charges", "method": {"name": "r²SCAN, with Bader's analysis of the density", "program": "our DFT code", "known_error": "In our tests on over 100 crystals, our DFT code's and VASP's mean charges of an element differed by 0.01 e in the median, and by about 0.3 e at most, in perchlorates, where our DFT code's match a calculation with all the electrons."}, "notes": ["Sites are numbered by element in the order of the structure's list, and are given only where an element's atoms differ by 0.05 e or more.", "A Bader charge is not an oxidation state: in a salt it's usually smaller, and in an alloy it also counts how the atoms share the space.", "Our own script averages the atoms' charges, and gives any maximum of the density on a bond between two like atoms of a non-metal or metalloid to those atoms.", "Electrons between the atoms, as in an electride, count as an atom's unless the density has a maximum there.", "The values leave out spin–orbit coupling."], "structure": {"cell": {"a": 13.539, "b": 2.882, "c": 4.697}, "sites": [["Ti", "4i", 0.087, 0, 0.2382], ["Ta", "2e", 0.25, 0, 0.6428], ["Ir", "2f", 0.25, 0.5, 0.1311], ["Ir", "4j", 0.0759, 0.5, 0.7511]], "relaxed_in": "r²SCAN", "starting_structure": "a calculated one, made by putting other elements into a structure from the Materials Project or the Crystallography Open Database and relaxing it with the learned potential PET-OMat"}, "values": {"mean_charges_e": {"Ti": 1.54, "Ta": 1.37, "Ir": -1.49}, "charges_of_unlike_sites_e": {"Ir1": -1.53, "Ir2": -1.46}, "mean_basin_volumes_Å3": {"Ti": 8.9, "Ta": 12.9, "Ir": 20.3}}, "ground_state": {"method": "r²SCAN", "program": "our DFT code", "energy_above_hull_meV_per_atom": 56, "magnetic_order": "none"}, "run_times": {"this_property": ["Our DFT code, r²SCAN single point with Bader charges (12 atoms, 486 k-points): 49 s on 4 vCPUs (AMD EPYC)."]}}